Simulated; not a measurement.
{"formula": "Zr4GeP", "space_group": "P4/mcc", "property": "surface energy and work function", "of": {"face": "(0 0 1)", "termination": "half a plane of GeP, with 4 Zr at 1.35 Å beneath it as cut"}, "method": {"name": "r²SCAN on a slab", "program": "dft", "known_error": "In our r²SCAN tests, work functions were 0.2 eV too low on average and up to 0.7 (37 faces of 16 crystals), and five elements' mean surface energies within 21% of measurement; compounds' are untested."}, "notes": ["The surface stress is rough: in our test on one face of a metal, it went from 0.8 to 1.9 N/m with the mesh and the thickness.", "The cut leaves half of one plane on each side, and a face that ends in a whole plane can have very different values.", "The slab is bare and stoichiometric. A learned potential (PET-OMat) chose its cut and starting positions, from which r²SCAN relaxed it. A reconstruction may have been missed, and no other thickness was tried."], "values": {"surface_energy_J_per_m2": 1.93, "work_function_eV": 4.2, "tensile_surface_stress_averaged_over_directions_N_per_m": 1.1, "outer_atoms_move_out_from_slab_middle_A": {"Ge": -0.1, "P": -0.34}}, "structure": {"cell": {"a": 6.541, "c": 5.394}, "sites": [["Zr", "8m", 0.1644, 0.3465, 0], ["Ge", "2a", 0, 0, 0.25], ["P", "2c", 0.5, 0.5, 0.25]], "relaxed_in": "r²SCAN", "starting_structure": "a calculated one from the Alexandria database", "slab": {"atoms": 48, "thickness_A": 10.8, "surface_cell": {"a": 6.54, "b": 13.08, "gamma": 90.0}}}, "ground_state": {"method": "r²SCAN", "program": "dft", "energy_above_hull_meV_per_atom": 16, "magnetic_order": "none"}, "notes_on_the_results": {"notes": ["The cut breaks 28.0 Zr–Zr (3.18 to 3.45 Å), 9.3 Zr–Ge (2.85 Å), 9.3 Zr–P (2.77 Å), 2.3 Ge–Ge (2.70 Å) and 2.3 P–P (2.70 Å) bonds per nm², for the two new faces together.", "Another cut of this face gives 1.93 J/m², as the mean of its two sides."]}, "run_times": {"this_property": ["The learned potential PET-OMat, first guess at the structure, which DFT may not use (12 atoms): 9 s on 4 vCPUs (Intel Xeon).", "The learned potential PET-OMat, screening and relaxations of candidate slabs, 3 runs (at most 112 atoms): from 41 s (1 face) to 3.4 min (13 faces) on 16 vCPUs (AMD EPYC), summing to 4.9 min.", "r²SCAN relaxation in a fixed cell, 5 runs (cell with vacuum): from 23 s (24 atoms, 36 k-points, 5 steps) to 2.1 min (60 atoms, 16 k-points, 6 steps) on 16 vCPUs, summing to 4.7 min.", "r²SCAN single point, 9 runs: from 14 s (12 atoms, 1,053 k-points) to 76 s (60 atoms, 36 k-points, cell with vacuum) on 16 vCPUs, summing to 6.2 min.", "Together these used 4.2 vCPU-hours.", "These runs were for 5 cuts of its faces together."]}}